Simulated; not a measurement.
{"series": "recombinative desorption, as the crystal changes (reaction: Cl* + H* → HCl(g); face: (10-10); cover of the other sites: none; site: two top atoms that face each other across a trough)", "what_changes": "the crystal", "about": "These values are gathered from the members' own records, and the series may have further members that aren't given here. A pair of members is compared in the methods that have both. The methods disagree on it if two put it in opposite orders, each by more than any stated margin, and it's otherwise too close to tell if one is within that margin. Signs are counted likewise. A percentage is null where the mean size is within the margin. Agreement between methods doesn't show that they're right.", "quantities": [{"quantity": "the largest rise on the whole way from the reactants to the products, any desorption included, in eV", "methods_and_checks": ["Plane-wave PAW DFT on slabs in the DFT code, with no zero-point terms. A learned potential proposed the structures, r²SCAN+rVV10 converged them, and any other method is a single point on those. This sort of step missed our check against measurements. Against 6 measured barriers to the desorption of H₂ from Si, Ge and diamond, and of HCl and HBr from Ge, with zero-point terms added and the lowest of our mechanisms for each, r²SCAN+rVV10 was off by 0.33 eV on average (15% of their mean size), and too high in 4. On the same structures the error was 0.34 eV (15%) in HSE06-D3(BJ), 0.43 eV (19%) in rev-vdW-DF2, 0.49 eV (21%) in RPBE. Of 8 differences over 0.3 eV between those cases, r²SCAN+rVV10 had the right sign in 8, and was off by 0.63 eV (39%) on average. Most of the references rest on desorption peaks with an assumed prefactor, and are uncertain by about 15%. The largest misses, on diamond, are each for one mechanism. RPBE has no dispersion term, so can put a state that dispersion binds, as it does a large adsorbed molecule, far too high. The methods' agreement is therefore also counted without it."], "members": [{"member": "GaN, at two top atoms that face each other across a trough (Ga–Cl and N–H)", "note": "No saddle was found.", "r²SCAN+rVV10": 2.87, "HSE06-D3(BJ)": 2.95, "rev-vdW-DF2": 2.62, "RPBE": 2.23, "ωB97M-V": 2.91}, {"member": "InN, at two top atoms that face each other across a trough (In–Cl and N–H)", "note": "No saddle was found.", "r²SCAN+rVV10": 3.14, "HSE06-D3(BJ)": 3.22, "rev-vdW-DF2": 2.84, "RPBE": 2.51}], "agreement": {"margin": 0.03, "all methods but RPBE": {"on_each_member's_sign": {"agree": 2, "disagree": 0}, "on_each_pair's_order": {"agree": 1, "disagree": 0}}, "all methods": {"on_each_member's_sign": {"agree": 2, "disagree": 0}, "on_each_pair's_order": {"agree": 1, "disagree": 0}}, "HSE06-D3(BJ) against r²SCAN+rVV10": {"on_each_member's_sign": {"agree": 2, "disagree": 0}, "on_each_pair's_order": {"agree": 1, "disagree": 0}, "mean_difference": 0.08, "mean_absolute_difference_as_percent_of_the_mean_size": 2.7, "mean_absolute_difference_in_changes_between_members_as_percent_of_their_mean_size": 0.0}, "rev-vdW-DF2 against r²SCAN+rVV10": {"on_each_member's_sign": {"agree": 2, "disagree": 0}, "on_each_pair's_order": {"agree": 1, "disagree": 0}, "mean_difference": -0.275, "mean_absolute_difference_as_percent_of_the_mean_size": 9.2, "mean_absolute_difference_in_changes_between_members_as_percent_of_their_mean_size": 18.5}, "RPBE against r²SCAN+rVV10": {"on_each_member's_sign": {"agree": 2, "disagree": 0}, "on_each_pair's_order": {"agree": 1, "disagree": 0}, "mean_difference": -0.635, "mean_absolute_difference_as_percent_of_the_mean_size": 21.1, "mean_absolute_difference_in_changes_between_members_as_percent_of_their_mean_size": 3.7}}}, {"quantity": "the reaction energy, in eV", "methods_and_checks": ["Plane-wave PAW DFT on slabs in the DFT code, with no zero-point terms. A learned potential proposed the structures, r²SCAN+rVV10 converged them, and any other method is a single point on those. This sort of step missed our check against measurements. Against 6 measured barriers to the desorption of H₂ from Si, Ge and diamond, and of HCl and HBr from Ge, with zero-point terms added and the lowest of our mechanisms for each, r²SCAN+rVV10 was off by 0.33 eV on average (15% of their mean size), and too high in 4. On the same structures the error was 0.34 eV (15%) in HSE06-D3(BJ), 0.43 eV (19%) in rev-vdW-DF2, 0.49 eV (21%) in RPBE. Of 8 differences over 0.3 eV between those cases, r²SCAN+rVV10 had the right sign in 8, and was off by 0.63 eV (39%) on average. Most of the references rest on desorption peaks with an assumed prefactor, and are uncertain by about 15%. The largest misses, on diamond, are each for one mechanism. RPBE has no dispersion term, so can put a state that dispersion binds, as it does a large adsorbed molecule, far too high. The methods' agreement is therefore also counted without it."], "members": [{"member": "GaN, at two top atoms that face each other across a trough (Ga–Cl and N–H)", "r²SCAN+rVV10": 2.87, "HSE06-D3(BJ)": 2.95, "rev-vdW-DF2": 2.62, "RPBE": 2.23, "ωB97M-V": 2.91}, {"member": "InN, at two top atoms that face each other across a trough (In–Cl and N–H)", "r²SCAN+rVV10": 3.14, "HSE06-D3(BJ)": 3.22, "rev-vdW-DF2": 2.84, "RPBE": 2.51}], "agreement": {"margin": 0.03, "all methods but RPBE": {"on_each_member's_sign": {"agree": 2, "disagree": 0}, "on_each_pair's_order": {"agree": 1, "disagree": 0}}, "all methods": {"on_each_member's_sign": {"agree": 2, "disagree": 0}, "on_each_pair's_order": {"agree": 1, "disagree": 0}}, "HSE06-D3(BJ) against r²SCAN+rVV10": {"on_each_member's_sign": {"agree": 2, "disagree": 0}, "on_each_pair's_order": {"agree": 1, "disagree": 0}, "mean_difference": 0.08, "mean_absolute_difference_as_percent_of_the_mean_size": 2.7, "mean_absolute_difference_in_changes_between_members_as_percent_of_their_mean_size": 0.0}, "rev-vdW-DF2 against r²SCAN+rVV10": {"on_each_member's_sign": {"agree": 2, "disagree": 0}, "on_each_pair's_order": {"agree": 1, "disagree": 0}, "mean_difference": -0.275, "mean_absolute_difference_as_percent_of_the_mean_size": 9.2, "mean_absolute_difference_in_changes_between_members_as_percent_of_their_mean_size": 18.5}, "RPBE against r²SCAN+rVV10": {"on_each_member's_sign": {"agree": 2, "disagree": 0}, "on_each_pair's_order": {"agree": 1, "disagree": 0}, "mean_difference": -0.635, "mean_absolute_difference_as_percent_of_the_mean_size": 21.1, "mean_absolute_difference_in_changes_between_members_as_percent_of_their_mean_size": 3.7}}}]}